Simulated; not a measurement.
{"formula": "MgAlON", "space_group": "Pca2_1", "property": "second-order optical susceptibility", "method": {"name": "r²SCAN perturbation theory to third order, for the electrons at low frequency with the ions held", "program": "The DFT code for the response for the crystal's structure, with our own scripts for the figures over directions", "known_error": "In our tests on 17 crystals with gaps over 1.5 eV in r²SCAN, a main entry was typically 15% from the one measured with infrared light and at worst 3 times it, in NaNO₂, and small entries were far rougher."}, "notes": ["The response has local fields but no excitons, and keeps r²SCAN's own gap, which is about 3.6 eV on its k-mesh, though a mesh can miss the band edges.", "d is half of χ⁽²⁾, in Voigt's notation with x, y and z along a, b and c. Symmetry, and Kleinman's at low frequency, gives the entries that aren't listed, and all change sign in the inverted crystal.", "A powder's d is Kurtz and Perry's root mean square over orientations, which ignores phase matching. The largest d is a size, without its sign.", "Miller's ratio is the powder's d over the cube of the mean linear susceptibility.", "The remaining notes are on the crystal's structure and ground state.", "The gap in r²SCAN is typically 20 to 30% too narrow, by our tests."], "values": {"powder_d_pm_per_V": 1.16, "largest_d_with_pump_and_harmonic_polarised_alike_pm_per_V": 2.85, "light_polarised_for_that_d": "along c", "d_pm_per_V": {"d33": 2.85, "d32": -0.5, "d31": -0.21}, "refractive_indices_for_light_polarised": {"along a": 1.873, "along b": 1.839, "along c": 1.907}, "miller_ratio_pm_per_V": 0.074}, "structure": {"cell": {"a": 5.525, "b": 6.355, "c": 5.062}, "sites": [["Mg", "4a", 0.0829, 0.1343, 0], ["Al", "4a", 0.0867, 0.6143, 0.0067], ["O", "4a", 0.067, 0.1382, 0.6016], ["N", "4a", 0.0975, 0.6105, 0.6374]], "relaxed_in": "r²SCAN", "starting_structure": "a calculated one from the Open Quantum Materials Database"}, "ground_state": {"method": "r²SCAN", "program": "dft", "energy_above_hull_meV_per_atom": 85, "magnetic_order": "none"}, "notes_on_the_results": {"notes": ["The structure was relaxed with older ones."]}, "run_times": {"this_property": ["r²SCAN DFPT Raman tensors and χ⁽²⁾ with their ground state (16 atoms, 3×3×3 k-mesh, further k-points of its own for the field's response): 1.8 min on 16 vCPUs (Intel Xeon)."]}}